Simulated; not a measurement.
{"material": "amorphous SiO₂/largely crystalline HfO₂ with an oxide layer of 50% Mo and 50% Pm", "family": "dipole layers between amorphous silica and largely crystalline hafnia", "design": {"dopant": "Mo", "codopant": "Pm", "share": 50}, "added_cations_1e14_per_cm2": {"Mo": 3.63, "Pm": 3.63}, "method": "Learned potentials made this structure. NEP89 quenched the two films, and PET-MAD relaxed them, and then, with every mass set to 25 u, melted the middle of the stack at 5000 K, held it at 3200 K for 4.5 ps, cooled it to 1400 K in 9 ps and then to 100 K, and relaxed it. r²SCAN in our DFT code at 500 eV (PAW, Γ point, dipole correction) then relaxed it for up to 12 steps, towards 0.12 eV/Å. Atoms tagged 0 stayed where the potentials put them, and those tagged 2 moved as one body. The undoped stacks' and crystalline oxides' values were calculated beforehand in our DFT code, with the same PAW files. A threshold shift is the vacuum step of a blank, which is the same stack with a layer of HfO₂, less this stack's. The learned potential is poor for open 4f shells, so it melted La in place of Pm, and only the DFT relaxation tells the two apart. There Pm is trivalent, with its 4f electrons held in the core, so their levels are left out of the gap.", "check_against_measurements": "This method missed its check: for six elements, differences between mean shifts were 0.32 V off, where 0.25 was allowed and predicting no change gives 0.44. That supports a large change's direction, and not its size. The other quantities are unchecked. No measured shift was compared for Mo. No measured shift was compared for Pm.", "limits": "There is no silicon channel, gate metal or fixed charge, and the layer was put at the interface by hand. The potentials have no explicit long-range electrostatics. PET-MAD's energies favour large dipoles more than r²SCAN's do, so it probably exaggerates differences between layers. The slab's free faces can set its gap. The melt's height is fixed by an assumed volume for each oxide, which the added thickness mostly repeats.", "note": "This is one small glass. Its step scatters from glass to glass by 0.6 to 1.2 V, depending on the layer, so only the mean of many is a prediction. A state's shares are as our DFT code divides it among the atoms, and another division would give other shares.", "caution": "Some of these results are doubtful; see the notes after them.", "zero_of_the_shifts": "The blank only adds HfO₂ to HfO₂, which should shift nothing, yet its vacuum step lies 0.26 ± 0.05 V from that of the stack with no layer, for an unknown cause. So the zero of these shifts is unsure by about that much, and those from the blank were mostly more negative than the measured ones.", "threshold_shift_of_all_cells_V": {"mean": -0.366, "standard_error": 0.074, "cells": 124, "mean_from_the_stack_with_no_layer": -0.095}, "r2SCAN": {"vacuum_step_hafnia_less_silica_eV": -1.993, "slab_gap_eV": 2.059, "highest_filled_state_shares": {"O": 0.95, "Si": 0.03, "Hf": 0.0, "Pm": 0.01, "Mo": 0.0}, "lowest_empty_state_shares": {"O": 0.37, "Si": 0.0, "Hf": 0.04, "Pm": 0.01, "Mo": 0.58}, "threshold_shift_V": 0.303, "largest_force_left_eV_per_angstrom": 0.211, "dopants": {"Mo": {"effective_coordination_number": 4.15, "oxygen_bond_angstrom": 1.792, "share_of_its_oxygens_on_Si": 0.0, "share_of_its_oxygens_on_Hf": 0.5}, "Pm": {"effective_coordination_number": 5.61, "oxygen_bond_angstrom": 2.375, "share_of_its_oxygens_on_Si": 0.27, "share_of_its_oxygens_on_Hf": 0.45}}, "Si_O_Si_bridges": 46, "oxygens_on_one_Si": 4, "O_O_bonds": 0}, "structure_from_the_learned_potentials": {"cell_angstrom": [10.5, 10.5, 30.0], "elements": "O O O O O O O O O Si O O Si Si O Si Si Si O O O O O O O Si O O O O O Si O O O O O O O O O O Si Si Si O Si O O O Si O O O Si Si O O Si Si Si O Si O Si Si O O Si O Si Si O Hf O O O O O O O Hf Hf O O O Hf Hf O Hf O O O Hf Hf O Hf O O O Hf O O O O O O Hf O O O O Hf O O Hf O Hf Hf O O O O Hf O Hf O O O O O Hf O Hf Hf O Hf Hf O Hf O Hf O O Pm O O O Mo Mo O Mo O O Mo Pm O O O Pm O O O Pm O O O O O O", "tags": "10010001001010111010110111011000110111100011001000000010111011111011000022212112122111212112221111111212121121222111112212211211122222122122212211111111111111111111111111", "positions_angstrom": [[2.845, 1.928, 10.325], [7.977, 2.748, 6.833], [0.426, 9.484, 7.415], [2.102, 9.241, 14.369], [2.584, 2.646, 5.706], [4.185, 0.449, 6.167], [9.515, 9.741, 5.229], [1.708, 5.641, 9.911], [2.039, 4.202, 7.732], [7.746, 1.691, 8.029], [1.38, 1.422, 12.431], [6.371, 1.012, 7.572], [2.143, 0.797, 9.418], [0.568, 9.525, 5.789], [5.966, 8.872, 17.008], [5.251, 4.844, 9.612], [1.5, 5.263, 11.482], [9.56, 9.828, 8.203], [5.262, 0.65, 9.96], [1.297, 8.131, 5.292], [8.537, 6.211, 10.037], [2.999, 9.905, 9.566], [8.597, 4.931, 5.592], [10.36, 5.097, 11.703], [7.416, 2.198, 9.521], [2.607, 2.309, 11.878], [0.085, 3.268, 6.204], [9.547, 7.606, 11.921], [5.529, 5.602, 11.029], [8.351, 9.051, 7.448], [9.152, 0.88, 8.033], [5.559, 10.349, 6.825], [5.799, 4.844, 13.668], [9.409, 2.152, 11.781], [2.138, 6.81, 7.467], [0.626, 0.758, 10.014], [9.477, 9.179, 9.691], [3.905, 1.919, 12.761], [2.24, 3.882, 11.911], [9.245, 4.48, 8.176], [2.243, 1.184, 7.858], [7.773, 6.522, 7.543], [9.115, 6.104, 11.527], [6.022, 8.888, 11.975], [9.147, 3.828, 6.667], [1.614, 5.299, 5.409], [5.385, 1.293, 13.0], [8.038, 7.598, 5.206], [1.598, 0.23, 5.456], [6.657, 4.666, 8.802], [1.607, 3.85, 6.214], [4.051, 5.562, 8.725], [10.165, 6.702, 6.572], [6.602, 9.758, 5.685], [5.983, 2.046, 10.256], [1.216, 6.734, 6.132], [3.43, 6.584, 15.495], [6.011, 7.471, 12.783], [4.617, 9.726, 9.53], [2.69, 1.112, 6.288], [6.193, 5.864, 12.508], [2.009, 6.404, 12.467], [9.119, 9.044, 11.265], [5.089, 8.671, 10.656], [0.04, 1.062, 11.569], [8.066, 5.465, 8.723], [4.977, 3.279, 9.955], [6.354, 2.004, 11.844], [8.619, 6.443, 6.17], [5.19, 9.317, 8.057], [2.451, 5.576, 8.48], [8.099, 9.102, 5.836], [5.528, 3.963, 22.977], [4.059, 7.464, 24.364], [2.763, 2.217, 24.739], [1.796, 7.194, 19.016], [5.205, 9.213, 24.79], [9.798, 6.778, 19.729], [10.166, 5.168, 14.909], [8.058, 3.965, 22.787], [4.247, 5.836, 20.862], [6.645, 5.713, 23.268], [1.394, 2.217, 23.264], [1.655, 2.325, 21.134], [9.462, 0.932, 18.848], [9.377, 9.277, 20.546], [1.396, 9.215, 23.262], [8.0, 2.245, 17.276], [10.456, 2.213, 24.791], [2.99, 0.473, 20.635], [7.167, 5.605, 20.946], [2.764, 9.218, 24.737], [2.762, 5.72, 24.738], [4.059, 0.464, 24.367], [8.262, 3.774, 20.729], [1.843, 4.066, 19.104], [3.152, 3.985, 20.694], [5.489, 5.777, 17.32], [4.413, 0.414, 19.097], [10.097, 3.003, 17.434], [2.982, 7.517, 20.688], [2.809, 7.465, 22.78], [1.7, 9.191, 21.036], [5.203, 5.713, 24.789], [8.024, 0.476, 16.197], [8.013, 5.716, 24.743], [6.873, 2.183, 21.118], [5.6, 2.101, 19.357], [0.278, 3.966, 22.978], [6.896, 9.268, 21.142], [0.28, 7.466, 22.976], [10.457, 9.215, 24.79], [9.309, 7.465, 24.37], [1.66, 0.764, 19.135], [9.488, 2.142, 21.005], [5.637, 5.822, 19.363], [4.142, 2.182, 20.876], [5.633, 9.287, 19.462], [4.057, 3.963, 24.368], [8.059, 0.465, 22.785], [7.758, 3.456, 15.79], [8.015, 2.217, 24.744], [8.06, 7.464, 22.785], [0.376, 2.342, 19.446], [1.686, 5.73, 21.108], [6.646, 2.216, 23.269], [10.227, 2.464, 14.691], [3.026, 9.005, 17.036], [0.7, 10.468, 16.524], [2.808, 0.466, 22.781], [5.53, 0.466, 22.977], [9.311, 0.464, 24.368], [0.28, 0.465, 22.973], [1.394, 5.717, 23.264], [8.241, 7.618, 20.694], [5.205, 2.214, 24.794], [6.646, 9.215, 23.267], [8.33, 0.492, 20.599], [5.532, 7.464, 22.976], [9.308, 3.964, 24.371], [8.014, 9.218, 24.742], [4.454, 7.442, 16.867], [2.806, 3.966, 22.783], [10.456, 5.716, 24.792], [5.204, 3.669, 15.69], [7.527, 9.24, 11.489], [9.998, 4.31, 19.875], [0.424, 5.595, 17.446], [7.706, 9.23, 16.373], [2.302, 10.203, 15.841], [9.984, 10.118, 12.082], [0.246, 3.723, 15.784], [1.971, 3.83, 15.735], [4.377, 7.526, 18.949], [0.682, 5.68, 19.144], [8.164, 3.114, 13.439], [7.914, 8.481, 14.872], [6.945, 0.392, 19.111], [6.058, 1.896, 14.309], [0.4, 9.342, 18.716], [7.86, 5.521, 12.405], [5.46, 10.16, 12.846], [3.245, 1.133, 15.638], [1.463, 6.891, 14.508], [7.476, 3.375, 18.95], [5.918, 2.219, 17.329], [6.892, 7.546, 19.257], [8.92, 8.572, 17.448], [4.747, 3.979, 19.264], [4.219, 9.179, 20.899]]}, "structure_after_r2SCAN": {"cell_angstrom": [10.5, 10.5, 30.0], "elements": "O O O O O O O O O Si O O Si Si O Si Si Si O O O O O O O Si O O O O O Si O O O O O O O O O O Si Si Si O Si O O O Si O O O Si Si O O Si Si Si O Si O Si Si O O Si O Si Si O Hf O O O O O O O Hf Hf O O O Hf Hf O Hf O O O Hf Hf O Hf O O O Hf O O O O O O Hf O O O O Hf O O Hf O Hf Hf O O O O Hf O Hf O O O O O Hf O Hf Hf O Hf Hf O Hf O Hf O O Pm O O O Mo Mo O Mo O O Mo Pm O O O Pm O O O Pm O O O O O O", "tags": "10010001001010111010110111011000110111100011001000000010111011111011000022212112122111212112221111111212121121222111112212211211122222122122212211111111111111111111111111", "positions_angstrom": [[2.842, 1.972, 10.294], [7.977, 2.748, 6.833], [0.426, 9.484, 7.415], [1.943, 9.036, 14.278], [2.584, 2.646, 5.706], [4.185, 0.449, 6.167], [9.515, 9.741, 5.229], [1.704, 5.666, 9.898], [2.039, 4.202, 7.732], [7.746, 1.691, 8.029], [1.382, 1.476, 12.413], [6.371, 1.012, 7.572], [2.135, 0.82, 9.42], [0.568, 9.525, 5.789], [6.153, 9.233, 16.924], [5.258, 4.879, 9.605], [1.548, 5.304, 11.473], [9.56, 9.828, 8.203], [5.255, 0.696, 9.945], [1.297, 8.131, 5.292], [8.584, 6.218, 10.016], [3.0, 9.934, 9.58], [8.597, 4.931, 5.592], [10.414, 5.169, 11.72], [7.411, 2.218, 9.51], [2.62, 2.344, 11.85], [0.085, 3.268, 6.204], [9.513, 7.669, 11.906], [5.575, 5.723, 10.965], [8.351, 9.051, 7.448], [9.152, 0.88, 8.033], [5.559, 10.349, 6.825], [5.846, 4.922, 13.546], [9.39, 2.218, 11.766], [2.138, 6.81, 7.467], [0.617, 0.81, 10.008], [9.495, 9.197, 9.692], [3.937, 1.957, 12.692], [2.271, 3.917, 11.892], [9.245, 4.48, 8.176], [2.243, 1.184, 7.858], [7.773, 6.522, 7.543], [9.169, 6.156, 11.506], [6.056, 8.999, 11.99], [9.147, 3.828, 6.667], [1.614, 5.299, 5.409], [5.41, 1.396, 13.036], [8.038, 7.598, 5.206], [1.598, 0.23, 5.456], [6.657, 4.666, 8.802], [1.607, 3.85, 6.214], [4.051, 5.562, 8.725], [10.165, 6.702, 6.572], [6.602, 9.758, 5.685], [5.987, 2.078, 10.259], [1.216, 6.734, 6.132], [3.854, 6.521, 15.447], [6.103, 7.557, 12.774], [4.616, 9.765, 9.532], [2.69, 1.112, 6.288], [6.259, 5.966, 12.421], [2.121, 6.426, 12.437], [9.127, 9.116, 11.264], [5.094, 8.754, 10.7], [0.031, 1.136, 11.556], [8.066, 5.465, 8.723], [4.991, 3.331, 10.019], [6.398, 2.028, 11.84], [8.619, 6.443, 6.17], [5.19, 9.317, 8.057], [2.451, 5.576, 8.48], [8.099, 9.102, 5.836], [5.624, 4.336, 22.81], [4.154, 7.837, 24.198], [2.859, 2.59, 24.573], [1.856, 7.626, 18.867], [5.301, 9.586, 24.623], [9.9, 7.169, 19.615], [10.137, 5.641, 14.845], [8.154, 4.338, 22.62], [4.349, 6.19, 20.737], [6.741, 6.086, 23.101], [1.49, 2.589, 23.098], [1.741, 2.71, 20.96], [9.54, 1.296, 18.698], [9.461, 9.671, 20.448], [1.491, 9.588, 23.096], [8.049, 2.568, 17.139], [10.552, 2.586, 24.624], [3.076, 0.828, 20.46], [7.276, 5.972, 20.818], [2.86, 9.591, 24.57], [2.858, 6.092, 24.572], [4.154, 0.836, 24.2], [8.376, 4.145, 20.57], [1.932, 4.438, 18.926], [3.234, 4.343, 20.525], [5.864, 6.07, 17.221], [4.496, 0.781, 18.936], [10.129, 3.372, 17.263], [3.093, 7.863, 20.505], [2.904, 7.838, 22.613], [1.795, 9.554, 20.881], [5.299, 6.086, 24.623], [8.189, 0.832, 16.032], [8.109, 6.089, 24.577], [6.966, 2.552, 20.961], [5.672, 2.474, 19.205], [0.374, 4.339, 22.811], [6.971, 9.666, 20.966], [0.375, 7.839, 22.81], [10.553, 9.588, 24.623], [9.405, 7.838, 24.203], [1.72, 1.102, 18.998], [9.586, 2.519, 20.844], [5.787, 6.143, 19.26], [4.223, 2.543, 20.724], [5.739, 9.65, 19.249], [4.153, 4.336, 24.201], [8.155, 0.838, 22.619], [7.829, 3.799, 15.644], [8.111, 2.59, 24.578], [8.156, 7.837, 22.619], [0.459, 2.699, 19.267], [1.778, 6.092, 20.929], [6.742, 2.588, 23.103], [10.147, 2.888, 14.462], [3.309, 9.165, 16.742], [0.765, 10.441, 16.502], [2.904, 0.838, 22.614], [5.626, 0.838, 22.811], [9.407, 0.836, 24.202], [0.376, 0.838, 22.807], [1.49, 6.09, 23.097], [8.341, 8.005, 20.542], [5.301, 2.587, 24.628], [6.742, 9.588, 23.1], [8.402, 0.876, 20.438], [5.628, 7.837, 22.81], [9.404, 4.337, 24.205], [8.11, 9.59, 24.576], [4.746, 7.673, 16.694], [2.902, 4.338, 22.616], [10.552, 6.088, 24.626], [5.459, 4.194, 15.641], [7.538, 9.368, 11.464], [10.083, 4.692, 19.69], [0.53, 5.996, 17.314], [7.891, 9.586, 16.292], [2.27, 10.165, 15.617], [9.988, 10.19, 12.08], [0.144, 4.119, 15.586], [1.868, 4.318, 15.433], [4.494, 7.778, 18.74], [0.785, 6.062, 19.009], [8.047, 3.189, 13.302], [8.097, 8.755, 14.837], [7.034, 0.77, 18.927], [6.084, 2.109, 14.292], [0.456, 9.686, 18.71], [7.904, 5.538, 12.355], [5.515, 10.245, 12.923], [3.041, 1.127, 15.188], [1.793, 6.723, 14.52], [7.549, 3.753, 18.818], [5.995, 2.599, 17.199], [6.98, 7.904, 19.141], [9.036, 8.97, 17.46], [4.801, 4.346, 19.102], [4.31, 9.509, 20.673]]}, "notes_on_the_results": {"known_limit": "Where our DFT code holds a lanthanide's 4f shell in the core, it uses pslibrary's PAW files with an added f projector. That projector was set by agreement with VASP, so a repeat in VASP isn't wholly independent. "}, "run_times": ["melt and quench of 2 cells with the learned potential PET-MAD, 64 runs (170 atoms): 2,472 to 7,018 s each on 4 vCPUs (AMD EPYC, Intel Xeon).", "r²SCAN relaxation in our DFT code, 126 runs (170 atoms): 130 to 1,284 s each on 16 vCPUs (AMD EPYC, Intel Xeon).", "HSE06 single point in our DFT code, 4 runs (170 atoms): 498 to 1,972 s each on 16 vCPUs (AMD EPYC, Intel Xeon)."]}